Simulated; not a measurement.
{"formula": "Sb2AsS2", "space_group": "C2/m", "property": "barrier to an ion's migration", "of": {"ion": "S", "charge": -2, "mechanism": "vacancy", "path": "the easiest"}, "method": {"name": "r²SCAN+rVV10 in a supercell, on paths from nudged elastic bands in the learned potential PET-MAD", "program": "The DFT code, with UPET 0.3.1 and ASE 3.30 for the paths", "known_error": "For doubly charged ions in crystals without moments we have compared only four barriers with measurements, which plain r²SCAN missed by 0.1 to 0.3 eV, three of them too low."}, "notes": ["Within one search, any second potential only recalculates the energies, with no atom moved, and its figures aren't given here.", "The values leave out spin–orbit coupling."], "caution": "Some of these results are doubtful; see the notes after them.", "values": {"barrier_eV": null}, "structure": {"cell": {"a": 10.886, "b": 3.95, "c": 12.748, "beta": 116.45}, "sites": [["Sb", "4i", 0.0499, 0, 0.3301], ["Sb", "4i", 0.1909, 0, 0.1011], ["As", "4i", 0.3949, 0, 0.5117], ["S", "4i", 0.2037, 0, 0.737], ["S", "4i", 0.3996, 0, 0.0748]], "relaxed_in": "r²SCAN+rVV10", "starting_structure": "a measured one from the Crystallography Open Database"}, "ground_state": {"method": "r²SCAN+rVV10", "program": "dft", "energy_above_hull_meV_per_atom": 0, "magnetic_order": "none"}, "notes_on_the_results": {"notes": ["No barrier is given, since with the charge of S as a simple ion, the vacancy's supercell has no gap left, so either that isn't its charge or the supercell is too small.", "The search ran in the learned potential PET-MAD, in a supercell of 50 atoms that repeats every 10.9 Å, with the crystal's lattice held. The vacancy is made by removing S²⁻, against a uniform background charge.", "As the potential relaxes it in this supercell, without DFT, the vacancy is lowest at S1. It is 0.08 eV higher at S2. In r²SCAN+rVV10, S2 is the lowest, and S1 is 0.04 eV higher.", "Energies are counted from the vacancy's lowest form, and the potential's values, in the same supercell, are in brackets. Those values and all of the potential's other figures below come from structures that the potential relaxed and DFT didn't. The potential's figures are counted from its own lowest form, which it puts 0.08 eV below the one that is lowest in r²SCAN+rVV10. The vacancy's hop calculated in r²SCAN+rVV10 is one from S2 to S1, of 3.65 Å, with its saddle at −0.43 eV (0.77).", "The potential's own energies, on structures that it relaxed and DFT didn't, give 0.77 eV in this supercell. DFT has no energy for the saddle that limits the path, so none of its figures counts as a value.", "The potential's own figures are also in doubt, since the top of a hop that may decide the barrier changes from 0.77 to 0.59 eV between supercells of 50 and 300 atoms.", "The remaining notes are on the crystal's structure and ground state.", "In r²SCAN+rVV10, a gap as narrow as this crystal's is often half the real one, or less."]}, "run_times": {"this_property": ["The learned potential PET-MAD, relaxations and nudged elastic bands for a vacancy's hops, then single points of the smaller cell in PET-OMat (49 atoms, at least 4 paths, minima and saddles relaxed again with 299 atoms): 17 min on 16 vCPUs (AMD EPYC).", "The learned potential PET-MAD, finite-difference Hessian to precondition DFT's steps, 3 runs (49 atoms): 29 to 30 s each on 4 vCPUs (AMD EPYC), summing to 89 s.", "r²SCAN+rVV10 single point, 6 runs (49 atoms, 5 k-points, charged cell): 12 to 44 s each on 16 vCPUs (AMD EPYC), summing to 2.4 min.", "Together these used 5.4 vCPU-hours."]}}